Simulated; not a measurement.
{"formula": "GaAl3N4", "space_group": "Pmn2_1", "property": "point defect", "of": {"defect": "Si on Al's site", "site": ["Al", "2a", 0, 0.8314, 0.4996]}, "method": {"name": "HSE06 supercell at one k-point, with the atoms held where r²SCAN left them after a search in PBEsol, and corrected for its size", "program": "VASP 6.6.1, with our DFT code for the band gap and the permittivities, and pydefect 0.10.1 for the correction", "known_error": "Twenty donors' levels were 0.13 eV from measured ones on average, but the eight deeper than 0.1 eV were 0.3 off and the worst 1.2."}, "notes": ["Only the nearest neighbours are listed, so longer bonds may be left out.", "The remaining notes are on the crystal's structure and ground state.", "The gap in r²SCAN is typically 20 to 30% too narrow, by our tests."], "caution": "Some of these results are doubtful; see the notes after them.", "structure": {"cell": {"a": 6.248, "b": 5.41, "c": 5.039}, "sites": [["Ga", "2a", 0, 0.1661, 0], ["Al", "2a", 0, 0.8314, 0.4996], ["Al", "4b", 0.2499, 0.3339, 0.4995], ["N", "2a", 0, 0.1651, 0.3899], ["N", "2a", 0, 0.8248, 0.876], ["N", "4b", 0.2444, 0.6631, 0.3758]], "relaxed_in": "r²SCAN", "starting_structure": "a calculated one from the Alexandria database"}, "values": {"host_band_gap_eV": 4.96, "stable_charges": [1, 0], "transition_levels": [{"charges": "+1/0", "above_valence_band_eV": 4.91, "below_conduction_band_eV": 0.06, "kind": "shallow donor"}]}, "ground_state": {"method": "r²SCAN", "program": "our DFT code", "energy_above_hull_meV_per_atom": 2, "magnetic_order": "none"}, "notes_on_the_results": {"notes": ["Charges from +1 to −1 were calculated, in a supercell of 64 atoms whose images lie 9.7 Å apart. There, at one mean-value k-point, away from Γ, VASP relaxed ten defect structures with PBEsol, and then, with r²SCAN, the best at each charge that the defect held. A relaxation stops, often at its first step in the second functional, once it is predicted to gain under 4 meV more in the first or 8 meV in the second, and that gain is counted. One that runs out of steps may have up to 50 meV left. The size correction (after Kumagai and Oba) uses a static permittivity of 8.1 to 9.4 by axis. Of two sites it is on the one that is lowest at a charge of +1, by 0.04 eV in PBEsol. Its other charges were started only there, and on another site its levels may differ.", "VASP then ran HSE06 on two of the defect's structures and on the perfect cell, with the atoms held. Those are the states that were stable in r²SCAN or might become so, and the hybrid hasn't tested any other charge. The valence-band top is the perfect cell's highest level, moved by r²SCAN's step from its k-point to the true top, and the gap of 5.0 eV is HSE06's by our DFT code.", "As the Fermi level rises through the gap, the defect's charge goes from +1 to 0. (+1/0) is shallow: no deeper state of its electron was found, and a hydrogen-like model with a calculated band mass of 0.3 free-electron masses binds it by roughly 0.056 eV. No negative state was found to be stable in the gap.", "Counting from the valence-band top, the study from r²SCAN's energies, in the same gap, has (+1/0) shallow, about 0.056 eV from the conduction-band bottom by a hydrogen-like model.", "At a charge of +1, it has 4 N at 1.78 Å, where Al had 4 N at 1.89 Å.", "In HSE06 some of the charge is in a band at a charge of 0, so that state is left out.", "These further numbers aren't settled. A state at a charge of 0 isn't counted, since some of the charge is in a band. If it is counted, then by HSE06's own states, at +1 and 0, (+1/0) lies 0.50 eV inside the conduction band. The energy of so spread an electron depends on the cell. At its one k-point, the perfect crystal's lowest empty level lies 1.09 eV above the conduction-band bottom, and the electron gains up to 0.19 eV by exchange with itself.", "A shallow level's depth isn't the hybrid's own, since the model takes its mass and permittivity from the study in r²SCAN. HSE06 often makes so wide a gap too narrow, by a few tenths of an eV or, in the widest, by over 2 eV, so levels may lie further from one edge or both than is given, and one just inside the true gap may be missed."]}, "run_times": {"this_property": ["Our DFT code, r²SCAN single point (16 atoms, 54 k-points): 5 s on 4 vCPUs (AMD EPYC).", "Our DFT code, HSE06 single point (16 atoms, 36 k-points): 19 s on 16 vCPUs (AMD EPYC).", "Our DFT code, r²SCAN single point with band energies (16 atoms, 108 k-points, bands at 4 k-points): 7 s on 4 vCPUs (AMD EPYC).", "Our DFT code, r²SCAN DFPT Γ-point phonons, permittivity and Born charges with their ground state (16 atoms, 54 k-points, further k-points of its own for the field's response): 25 s on 16 vCPUs (AMD EPYC).", "pydefect, finite-size charge corrections, 16 runs: 2 to 3 s each on 4 vCPUs (AMD EPYC), summing to 35 s.", "Its runs, timed or not, include those on the perfect crystal, and the semilocal search for the defect's structures."]}}